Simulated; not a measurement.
{"formula": "AgCu2TeO6", "space_group": "C2/c", "property": "orbital make-up of the electronic states", "method": {"name": "r²SCAN+U (U = 3 eV on Cu), with Löwdin's projections of the states", "program": "our DFT code", "known_error": "In our tests on eleven compounds of Cr to Ni, VASP's U, which acts on other orbitals than our DFT code's, gave the d states 1 to 9 points more of the valence edge, in one made the lowest empty state another band's, and moved the d states' centre up by up to 0.4 eV and the anion's p down by up to 0.6 in the five where those were compared, while another choice of orbitals often changes a share by 10 to 60% of itself."}, "notes": ["Our DFT code projects the states on free atoms' orbitals, made orthogonal by Löwdin's method, and our own script averages over energy, so counts and shares are approximate.", "A shell's centre is the mean energy of the middle 80% of its filled states, over all its element's atoms, and its marks are the means around their 10% and 90% points. Its count includes its share of the bonds, so a formally empty shell has one too.", "What a shell has below the lowest energy that is counted, as in the 2s bands of N, O and F, is left out, so its count can be short.", "Energies are from the valence-band top, and states are counted down to −12 eV, or −17 for Te 5s. A shell may have gaps between its marks, so its centre is a mean and needn't be a level. Weight in a distant band can pull a mark far out, and the centre too.", "The U lowers the filled states of the shell that it acts on and raises the empty ones, so these figures depend on its size.", "The shares of the highest filled and the lowest empty state are means over any states that are degenerate with them. Those within 0.3 eV can differ, since a flatter band nearby can outweigh that state.", "The rest of the states lies in shells that aren't named, such as most elements' outer s, or in no orbital, as between the atoms. Most metals' empty p shells aren't projected on, so their neighbours' counts and shares take in part of that weight.", "These states are calculated without spin–orbit coupling, which would split Te 5p.", "The remaining notes are on the crystal's structure and ground state.", "r²SCAN+U can choose the wrong magnetic order, or give one to a crystal that really has none.", "Where Cu is beyond divalent, the gap and the moments can be false: r²SCAN with a U gave both to LaCuO₃, whose films are paramagnetic metals (Wang et al., arXiv:2504.07369, 2025)."], "caution": "The crystal's structure or ground state is in some doubt; see the notes after the results.", "values": {"filled_shells": {"Ag 4d": {"electrons_per_atom": 9.4, "centre_eV": -2.88, "lower_mark_eV": -5.0, "upper_mark_eV": -1.0}, "Cu 3d": {"electrons_per_atom": 9.2, "centre_eV": -3.65, "lower_mark_eV": -5.8, "upper_mark_eV": -1.5}, "Te 5s": {"electrons_per_atom": 0.8, "centre_eV": -10.31, "lower_mark_eV": -10.5, "upper_mark_eV": -7.3}, "Te 5p": {"electrons_per_atom": 1.3, "centre_eV": -6.04, "lower_mark_eV": -7.1, "upper_mark_eV": -2.8}, "O 2p": {"electrons_per_atom": 5.1, "centre_eV": -3.4, "lower_mark_eV": -6.5, "upper_mark_eV": -0.9}}, "shares_within_0.3_eV_of_the_valence_band_top_percent": {"O 2p": 61, "Ag 4d": 27, "Cu 3d": 9, "Te 5p": 1, "the rest": 3}, "shares_within_0.3_eV_of_the_conduction_band_bottom_percent": {"O 2p": 51, "Ag 4d": 39, "Cu 3d": 5, "Te 5p": 1, "the rest": 4}, "shares_of_the_highest_filled_state_percent": {"O 2p": 63, "Ag 4d": 29, "Cu 3d": 6, "the rest": 3}, "shares_of_the_lowest_empty_state_percent": {"O 2p": 47, "Ag 4d": 42, "Cu 3d": 3, "Te 5p": 2, "Te 5s": 1, "the rest": 6}}, "structure": {"cell": {"a": 10.521, "b": 8.244, "c": 6.708, "beta": 111.12}, "sites": [["Ag", "4e", 0, 0.1219, 0.25], ["Cu", "8f", 0.1891, 0.4489, 0.1174], ["Te", "4e", 0, 0.7355, 0.25], ["O", "8f", 0.0353, 0.3059, 0.0492], ["O", "8f", 0.1164, 0.0859, 0.7303], ["O", "8f", 0.1594, 0.4081, 0.8224]], "relaxed_in": "r²SCAN+U (U = 3 eV on Cu)", "starting_structure": "a calculated one from the Alexandria database"}, "ground_state": {"method": "r²SCAN+U", "program": "our DFT code", "energy_above_hull_meV_per_atom": 102, "magnetic_order": "antiferromagnetic"}, "notes_on_the_results": {"notes": ["The remaining notes are on the crystal's structure and ground state.", "The electrons with a U may settle in several states, and this is the lowest that a search found in this cell.", "The crystal has moments on Ag, which has no U, and in our tests on such compounds the gap in r²SCAN+U was typically a third of HSE06's."]}, "run_times": {"this_property": ["Our DFT code, r²SCAN+U single point with density of states (40 atoms, 60 k-points, 378-point k-mesh for the density of states, spin-polarised): 5.2 min on 16 vCPUs (AMD EPYC)."]}}